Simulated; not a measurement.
{"formula": "Bi2NiO6", "space_group": "P4_2/mnm", "property": "surface energy and work function", "of": {"face": "(0 0 1)", "terminations": ["NiO2, with BiO2 at 1.59 Å beneath it as cut", "BiO2, with BiO2 at 1.69 Å beneath it as cut"]}, "method": {"name": "r²SCAN on a slab", "program": "dft", "known_error": "In our r²SCAN tests on four faces of Fe and Ni, work functions were 0.25 to 1.0 eV too low, and Fe's mean surface energy matched measurement; other magnets' are untested."}, "notes": ["The slab was started in the crystal's magnetic order, and no other was tried at the face.", "The surface stress is rough: in our test on one face of a metal, it went from 0.8 to 1.9 N/m with the mesh and the thickness.", "The moments are sizes, for each element's outermost atoms, however deep those lie. Each is within a sphere whose radius is about 0.4 of its atom's shortest bond, so a change in that bond at the face changes the value by that alone.", "The cut breaks 8.6 Bi–O (2.13 Å) and 8.6 Ni–O (2.03 Å) bonds per nm², for the two new faces together.", "The slab's two sides differ, so its energy and stress are their means, and any pair of numbers is in the order of the terminations.", "The slab's atoms weren't shaken in DFT, so any distortion that orders the orbitals at the face may have been missed. In our tests with a U on six faces whose ions have a choice of orbitals, shaking lowered two surface energies, by 12 and 23%.", "The slab is bare and stoichiometric. A learned potential (PET-OMat) chose its cut and starting positions, from which r²SCAN relaxed it, with its middle held. A reconstruction may have been missed, and no other thickness was tried.", "The values leave out spin–orbit coupling.", "The remaining notes are on the crystal's structure and ground state.", "Without a U, r²SCAN can turn an insulating oxide or halide with moments into a metal.", "r²SCAN can give a metal moments that are too large, or that the real one lacks, and can choose the wrong order."], "caution": "Some of these results are doubtful; see the notes after them.", "values": {"mean_surface_energy_J_per_m2": 1.26, "work_function_eV": [6.76, 5.91], "mean_tensile_surface_stress_averaged_over_directions_N_per_m": 1.1, "outer_atoms_move_out_from_slab_middle_A": [{"Ni": -0.22, "O": 0.04}, {"Bi": -0.07, "O": -0.01}], "moment_within_spheres_of_topmost_atoms_μB": [{"Ni": 1.68}, {"Ni": 1.56}], "their_moment_within_spheres_in_the_crystal_μB": [{"Ni": 1.59}, {"Ni": 1.59}]}, "structure": {"cell": {"a": 4.818, "c": 9.725}, "sites": [["Bi", "4e", 0, 0, 0.3331], ["Ni", "2a", 0, 0, 0], ["O", "4f", 0.2975, 0.2975, 0], ["O", "8j", 0.3107, 0.3107, 0.3388]], "relaxed_in": "r²SCAN", "starting_structure": "a calculated one from the Materials Project", "slab": {"atoms": 72, "thickness_A": 19.4, "surface_cell": {"a": 4.82, "b": 9.64, "gamma": 90.0}}}, "ground_state": {"method": "r²SCAN", "program": "dft", "energy_above_hull_meV_per_atom": 56, "magnetic_order": "antiferromagnetic"}, "notes_on_the_results": {"notes": ["In r²SCAN+U (U = 2.4 eV on Ni) the crystal has a gap of 0.11 eV. Here it's relaxed and cut without the U, which our slabs keep only for closed shells, or for magnets with a clear gap. The slab's d or f electrons may still have settled in other orbitals than the crystal's, which isn't checked directly.", "Another cut of this face gives 1.21 J/m².", "The remaining notes are on the crystal's structure and ground state.", "Spin–orbit coupling takes the ground state's density of states at the Fermi level from 0.13 to 0.00 per eV per atom."]}, "run_times": {"this_property": ["The learned potential PET-OMat, first guess at the structure, which DFT may not use (36 atoms): 11 s on 4 vCPUs (AMD EPYC).", "The learned potential PET-OMat, screening and relaxations of candidate slabs, 6 runs: from 12 s (at most 96 atoms) to 6.7 min (at most 150 atoms, 6 faces) on 16 vCPUs (Intel Xeon), summing to 14 min.", "r²SCAN relaxation in a fixed cell, 4 runs (spin-polarised, cell with vacuum): from 5.4 min (108 atoms, 12 k-points, 8 steps) to 17 min (72 atoms, 32 k-points, 17 steps) on 16 vCPUs (AMD EPYC), summing to 35 min.", "r²SCAN single point, 2 runs (spin-polarised, cell with vacuum): 5.7 min (108 atoms, 24 k-points) and 6.0 min (72 atoms, 72 k-points) on 32 vCPUs (AMD EPYC).", "r²SCAN single point, 5 runs (spin-polarised): from 2.2 min (36 atoms, 504 k-points) to 7.4 min (72 atoms, 72 k-points, cell with vacuum) on 16 vCPUs (AMD EPYC), summing to 24 min.", "r²SCAN single point with band energies (72 atoms, 72 k-points, bands at 22 k-points, spin-polarised, cell with vacuum): 7.3 min on 32 vCPUs (AMD EPYC).", "Together these used 30 vCPU-hours.", "These runs were for 4 cuts of its faces together."]}}